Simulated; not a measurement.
{"formula": "Ti3Co2In3", "space_group": "P-62m", "property": "magnetocrystalline anisotropy and orbital moments", "method": {"name": "r²SCAN with spin–orbit coupling, in the projected form, by second variation, summed by tetrahedra, without the spins' canting", "program": "dft", "known_error": "On 20 ferromagnetic metals in our tests, given their measured structures and orders, it had the measured easy direction for 16 and the anisotropy constant within a factor of two for 10, but another order can reverse its sign. r²SCAN has no unique form for spins that can tilt. On 60 random magnets with small cells, in the DFT code but with smearing, older PAW data and coarser k-meshes, the spin–orbit part in its multicollinear form, which we trust less, differed from the projected form's by a median of 21%, and had the other sign for 6."}, "notes": ["The anisotropy is for 0 K, and includes the dipolar energy. We haven't tested the orbital moments against measurements.", "The remaining notes are on the crystal's structure and ground state.", "r²SCAN puts the magnetic metals Cr, Fe and Co too low in energy beside many of their compounds, so one that has been made can seem unstable, most of all where that element is among its competing phases.", "r²SCAN can give a metal moments that are too large, or that the real one lacks, and can choose the wrong order."], "values": {"anisotropy_constant_MJ_per_m3": -0.42, "anisotropy_energy_meV_per_magnetic_atom": -0.17, "easy_plane_at_right_angles_to": "c", "direction_is_clear_of_the_k_point_error": true, "orbital_moments_μB": {"spins along c": {"Co": 0.054}, "spins along a": {"Co": 0.053}}}, "structure": {"cell": {"a": 7.08, "c": 3.069}, "sites": [["Ti", "3f", 0.422, 0, 0], ["Co", "2d", "1/3", "2/3", 0.5], ["In", "3g", 0.7603, 0, 0.5]], "relaxed_in": "r²SCAN", "starting_structure": "a calculated one, made by putting other elements into a structure from the Materials Project or the Crystallography Open Database and relaxing it with the learned potential PET-OMat"}, "ground_state": {"method": "r²SCAN", "program": "dft", "energy_above_hull_meV_per_atom": 44, "magnetic_order": "antiferromagnetic"}, "notes_on_the_results": {"notes": ["In the calculated order, spins are parallel out to 3.07 Å, and opposed in all of the Co–Co pairs at 4.09 Å and in all at 5.11 Å. The real crystal's pattern can be another.", "Spin–orbit coupling is added to the collinear state by second variation. In r²SCAN the spin moments within atomic spheres are Co ±1.30 μB.", "The spins lie in the plane at right angles to c. Along c they cost 0.173 meV per magnetic atom more, so K = −0.42 MJ/m³, to within about 0.05 from the k-points and how they are summed.", "In meV per magnetic atom, the energy along a less that along c is made of −0.143 from spin–orbit coupling in second variation with smearing, −0.038 from removing the smearing and +0.009 from the dipolar fields between the atoms (without a sample's shape). Half the change in each element's spin–orbit energy is Ti −0.002, Co −0.116, In −0.020. That splits what two elements cause together equally between them, and would add up to the first part if second order were exact.", "Orbital moments are means over a site's atoms, projected on orthogonalised (Löwdin) atomic orbitals, in second variation, and positive where parallel to the atom's spin.", "The dipolar part is summed over the spin density of the run without spin–orbit coupling. It leaves out each atom's field on itself, taking an atom to be all the points that lie nearest to it. With touching spheres as the atoms, it would be +0.008 meV per magnetic atom, in place of +0.009.", "In its projected form, r²SCAN sees the spin density only along the direction that is being tested, so a tilt of the spins away from that direction has no exchange field. Symmetry lets the spins cant when they lie along some of these directions. The projected form leaves out the energy of that canting, which can exceed the whole anisotropy, and reverse its sign.", "The finest k-mesh has 2,592 points. The directions' energies are summed on it by tetrahedra, which have no smearing but converge more slowly with the k-mesh. The density, the spin and orbital moments and the elements' shares have a Gaussian smearing of 0.1 eV. The PAW data and the cutoff, of 561 eV, are the defaults of the DFT code."]}, "run_times": {"this_property": ["r²SCAN single point (8 atoms, 324 k-points, spin-polarised): 26 s on 4 vCPUs (Intel Xeon).", "NumPy and SciPy, dipolar sum over the spin density: 4 s on 4 vCPUs (Intel Xeon).", "r²SCAN single point with force-theorem magnetic anisotropy, continued from the converged state (8 atoms, 324 k-points, 2,592-point k-mesh for the non-self-consistent bands, spin-polarised): 4.9 min on 4 vCPUs (Intel Xeon).", "Together these used 22 vCPU-minutes."]}}